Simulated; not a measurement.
{"formula": "BaMoO3", "space_group": "Pm-3m", "property": "surface energy and work function", "of": {"face": "(1 1 1)", "termination": "half a plane of Mo, with BaO3 at 1.17 Å beneath it as cut"}, "method": {"name": "r²SCAN on a slab", "program": "dft", "known_error": "In our r²SCAN tests on four faces of Fe and Ni, work functions were 0.25 to 1.0 eV too low, and Fe's mean surface energy matched measurement; other magnets' are untested."}, "notes": ["The slab was started in the crystal's magnetic order, and no other was tried at the face.", "The surface stress is rough: in our test on one face of a metal, it went from 0.8 to 1.9 N/m with the mesh and the thickness.", "The moments are sizes, for each element's outermost atoms, however deep those lie. Each is within a sphere whose radius is about 0.4 of its atom's shortest bond, so a change in that bond at the face changes the value by that alone.", "The cut leaves half of one plane on each side, and a face that ends in a whole plane can have very different values.", "The cut breaks 21.1 Ba–O (2.86 to 2.88 Å) and 10.5 Mo–O (2.00 to 2.04 Å) bonds per nm², for the two new faces together.", "In r²SCAN+U (U = 2.7 eV on Mo) the crystal is a metal. Here it's relaxed and cut without the U, since our slabs can't be started from the orbitals that it fills with one. The slab's d or f electrons may still have settled in other orbitals than the crystal's, which isn't checked directly.", "The slab's atoms weren't shaken in DFT, so any distortion that orders the orbitals at the face may have been missed. In our tests with a U on six faces whose ions have a choice of orbitals, shaking lowered two surface energies, by 12 and 23%.", "The slab is bare and stoichiometric. A learned potential (PET-OMat) chose its cut and starting positions, from which r²SCAN relaxed it, with its middle held. A reconstruction may have been missed, and no other thickness was tried.", "The remaining notes are on the crystal's structure and ground state.", "Without a U, r²SCAN can turn an insulating oxide or halide with moments into a metal.", "r²SCAN can give a metal moments that are too large, or that the real one lacks, and can choose the wrong order."], "caution": "The crystal's structure or ground state is in some doubt; see the notes after the results.", "structure": {"cell": {"a": 4.054}, "sites": [["Ba", "1a", 0, 0, 0], ["Mo", "1b", 0.5, 0.5, 0.5], ["O", "3c", 0, 0.5, 0.5]], "relaxed_in": "r²SCAN", "starting_structure": "a calculated one from the Materials Project", "slab": {"atoms": 50, "thickness_A": 11.7, "surface_cell": {"a": 5.77, "b": 9.88, "gamma": 90.0}}}, "values": {"surface_energy_J_per_m2": 1.64, "work_function_eV": 3.08, "tensile_surface_stress_averaged_over_directions_N_per_m": -0.8, "outer_atoms_move_out_from_slab_middle_A": {"Mo": -0.17}, "moment_within_spheres_of_topmost_atoms_μB": {"Mo": 1.26}, "their_moment_within_spheres_in_the_crystal_μB": {"Mo": 0.82}}, "ground_state": {"method": "r²SCAN", "program": "dft", "energy_above_hull_meV_per_atom": 0, "magnetic_order": "antiferromagnetic"}, "notes_on_the_results": {"notes": ["Another cut of this face gives 1.58 J/m², as the mean of its two sides.", "The remaining notes are on the crystal's structure and ground state.", "In its magnetic order, a distortion strains the crystal by up to 1.1%, which is averaged out in the structure that is given."]}, "run_times": {"this_property": ["The learned potential PET-OMat, first guess at the structure, which DFT may not use (10 atoms): 8 s on 4 vCPUs (Intel Xeon).", "The learned potential PET-OMat, screening and relaxations of candidate slabs, 3 runs (at most 96 atoms): from 54 s (1 face) to 2.4 min (7 faces) on 16 vCPUs (AMD EPYC), summing to 4.3 min.", "r²SCAN relaxation in a fixed cell, 4 runs (spin-polarised, cell with vacuum): from 4.9 min (30 atoms, 49 k-points, 6 steps) to 39 min (50 atoms, 28 k-points, 10 steps) on 16 vCPUs, summing to 80 min.", "r²SCAN single point, 7 runs (spin-polarised): from 32 s (10 atoms, 1,700 k-points) to 19 min (50 atoms, 60 k-points, cell with vacuum) on 16 vCPUs, summing to 37 min.", "r²SCAN single point with band energies (50 atoms, 60 k-points, bands at 18 k-points, spin-polarised, cell with vacuum): 11 min on 16 vCPUs (AMD EPYC).", "Together these used 35 vCPU-hours.", "These runs were for 4 cuts of its faces together."]}}